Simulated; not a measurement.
{"formula": "Ag3TeS3I", "space_group": "R3m", "property": "Bader charges", "method": {"name": "r²SCAN+rVV10, with Bader's analysis of the density", "program": "our DFT code", "known_error": "In our tests on over 100 crystals, our DFT code's and VASP's mean charges of an element differed by 0.01 e in the median, and by about 0.3 e at most, in perchlorates, where our DFT code's match a calculation with all the electrons."}, "notes": ["A Bader charge is not an oxidation state: in a salt it's usually smaller, and in an alloy it also counts how the atoms share the space.", "Our own script averages the atoms' charges, and gives any maximum of the density on a bond between two like atoms of a non-metal or metalloid to those atoms.", "The values leave out spin–orbit coupling.", "The remaining notes are on the crystal's structure and ground state.", "r²SCAN+rVV10 puts Cu's and Ag's filled d levels too high, so such a compound's gap is typically 0.6 to 1.1 eV too narrow, and can close."], "values": {"mean_charges_e": {"Ag": 0.41, "Te": 1.13, "S": -0.64, "I": -0.42}, "mean_basin_volumes_Å3": {"Ag": 20.7, "Te": 29.6, "S": 25.3, "I": 40.9}}, "structure": {"cell": {"a": 7.988, "c": 11.318}, "sites": [["Ag", "9b", 0.1247, 0.8753, 0], ["Te", "3a", 0, 0, 0.6659], ["S", "9b", 0.149, 0.851, 0.7735], ["I", "3a", 0, 0, 0.3265]], "relaxed_in": "r²SCAN+rVV10", "starting_structure": "a calculated one, made by putting other elements into a structure from the Materials Project or the Crystallography Open Database and relaxing it with the learned potential PET-OMat"}, "ground_state": {"method": "r²SCAN+rVV10", "program": "our DFT code", "energy_above_hull_meV_per_atom": 21, "magnetic_order": "none"}, "run_times": {"this_property": ["Our DFT code, r²SCAN+rVV10 single point with Bader charges (8 atoms, 200 k-points): 20 s on 4 vCPUs (Intel Xeon)."]}}